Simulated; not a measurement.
{"formula": "CoSbS3", "space_group": "Pnma", "property": "point defect", "of": {"defect": "Te on Sb's site"}, "method": {"name": "DD-RSH-CAM supercell at one k-point, with the atoms held where r²SCAN left them after a search in PBEsol, and corrected for its size", "program": "VASP 6.6.1, with our DFT code for the band gap and the permittivities, and pydefect 0.10.1 for the correction", "known_error": "Seventeen donors' levels were 0.19 eV from measured ones on average, but the six deeper than 0.1 eV were 0.4 off and the worst 1.7."}, "notes": ["Charges from +1 to −1 were calculated, in a supercell of 80 atoms whose images lie 11.1 Å apart. There, at one mean-value k-point, away from Γ, VASP relaxed eleven defect structures with PBEsol, and then, with r²SCAN, the best at each charge that the defect held. A relaxation stops, often at its first step in the second functional, once it is predicted to gain under 4 meV more in the first or 8 meV in the second, and that gain is counted. One that runs out of steps may have up to 50 meV left. The size correction (after Kumagai and Oba) uses a static permittivity of 19 to 62 by axis.", "VASP then ran DD-RSH-CAM on three of the defect's structures and on the perfect cell, with the atoms held. Those are the states that were stable in r²SCAN or might become so, and the hybrid hasn't tested any other charge. The valence-band top is the perfect cell's highest level, moved by r²SCAN's step from its k-point to the true top, and the gap of 1.1 eV is DD-RSH-CAM's by our DFT code. These values leave out spin–orbit coupling, which hardly changes the ground state's gap. DD-RSH-CAM's share of exact exchange falls from 100% at short range to 6% at long range, which is the inverse of the crystal's electronic permittivity, and is half way between at 0.4 Å. Where a band edge is made of d levels whose shell isn't full, DD-RSH-CAM's gap can be far too wide: by 1 to 3 eV in the monoxides from MnO to NiO (Liu et al., 2020, J. Phys.: Condens. Matter 32, 015502). In our tests it is 0.7 eV too wide in TiO₂, whose shell is empty, and in LiCoO₂, whose cobalt has no moment, it is 6.5 eV where HSE06 gives 4.2.", "Only the nearest neighbours are listed, so longer bonds may be left out."], "caution": "Some of these results are doubtful; see the notes after them.", "structure": {"cell": {"a": 8.502, "b": 3.537, "c": 12.551}, "sites": [["Co", "4c", 0.1565, 0.25, 0.0463], ["Sb", "4c", 0.0191, 0.25, 0.6653], ["S", "4c", 0.1831, 0.25, 0.4925], ["S", "4c", 0.2813, 0.25, 0.2067], ["S", "4c", 0.4991, 0.25, 0.5969]], "relaxed_in": "r²SCAN", "starting_structure": "a calculated one from the Alexandria database"}, "values": {"host_band_gap_eV": 1.11}, "ground_state": {"method": "r²SCAN", "program": "our DFT code", "energy_above_hull_meV_per_atom": 36, "magnetic_order": "none"}, "notes_on_the_results": {"notes": ["As the Fermi level rises through the gap, the defect's charge seems to go from +1 to 0, then −1. (+1/0) isn't settled, and came out 0.57 eV above the valence-band top and 0.54 eV below the conduction-band bottom. (0/−1) isn't settled, and came out 0.70 eV above the valence-band top and 0.41 eV below the conduction-band bottom.", "Counting from the valence-band top, the study from r²SCAN's energies, in HSE06's gap of 1.1 eV, has (+1/−1) at 0.71 eV. That puts (+1/−1) 0.35 eV below HSE06's conduction-band bottom.", "At a charge of +1, it has 4 S at 2.46 to 3.02 Å, where Sb had 4 S at 2.51 to 2.99 Å. At a charge of 0, with one unpaired electron and 31% of the atoms' spin on five Co, it has 5 S at 2.58 to 3.15 Å, where Sb had 5 S at 2.51 to 3.16 Å. At a charge of −1, it has 5 S at 2.56 to 3.03 Å, where Sb had 5 S at 2.51 to 3.16 Å.", "At a charge of 0, DD-RSH-CAM leaves a force of 0.9 eV/Å, net of any in the perfect cell, on an atom, so that state might gain up to some tenths of an eV by relaxing.", "At a charge of 0 the host's own atoms have taken moments in the hybrid, which the runs without spin lack. That can make it far too stable, so these levels and energies can't be trusted. Not every starting structure settled in the search for a distortion that traps an electron at a charge of +1, so a lower state at a charge of 0 may have been missed.", "The remaining notes are on the crystal's structure and ground state.", "In r²SCAN, a gap as narrow as this crystal's is often half the real one, or less."]}, "run_times": {"this_property": ["Our DFT code, r²SCAN DFPT permittivity and Born charges with their ground state (20 atoms, 60 k-points, further k-points of its own for the field's response): 1.9 min on 16 vCPUs (Intel Xeon).", "Our DFT code, RPA@r²SCAN dielectric matrix at one q-point with its ground state (20 atoms, 3 k-points, 1,575 empty bands, 150 eV screening cutoff): 82 s on 16 vCPUs (Intel Xeon).", "Our DFT code, DD-RSH-CAM single point (20 atoms, 48 k-points): 3.6 min on 32 vCPUs (Intel Xeon).", "Our DFT code, DD-RSH-CAM's screened stand-in single point with band energies (20 atoms, 48 k-points, bands at 5 k-points): 4.7 min on 32 vCPUs (Intel Xeon).", "Our DFT code, r²SCAN single point (20 atoms, 32 k-points): 16 s on 4 vCPUs (Intel Xeon).", "Our DFT code, r²SCAN single point (20 atoms, 165 k-points): 17 s on 16 vCPUs (Intel Xeon).", "Our DFT code, HSE06 single point with band energies (20 atoms, 48 k-points, bands at 5 k-points): 94 s on 32 vCPUs (AMD EPYC).", "Our DFT code, r²SCAN single point with band energies (20 atoms, 64 k-points, bands at 4 k-points): 33 s on 4 vCPUs (Intel Xeon).", "Our DFT code, r²SCAN DFPT Γ-point phonons, permittivity and Born charges with their ground state (20 atoms, 60 k-points, further k-points of its own for the field's response): 5.7 min on 16 vCPUs (Intel Xeon).", "Our DFT code, r²SCAN DFPT Γ-point phonons with their ground state (20 atoms, 240 k-points): 4.7 min on 16 vCPUs (Intel Xeon).", "pydefect, finite-size charge corrections, 12 runs: 2 to 4 s each on 4 vCPUs, summing to 27 s.", "Its runs, timed or not, include those on the perfect crystal, and the semilocal search for the defect's structures."]}}